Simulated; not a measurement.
{"formula": "Y2Al3Ge2", "space_group": "C2/m", "property": "orbital make-up of the electronic states", "method": {"name": "r²SCAN, with Löwdin's projections of the states", "program": "our DFT code", "known_error": "In our tests on 61 crystals, our DFT code and VASP agreed within 0.05 eV on a centre and 1 point on a share nine times in ten, but another choice of orbitals often changes a share by 10 to 60% of itself, and typically moves a centre by 0.1 eV, or by 0.3 for an early metal's d and 0.7 for a metal's p."}, "notes": ["Our DFT code projects the states on free atoms' orbitals, made orthogonal by Löwdin's method, and our own script averages over energy, so counts and shares are approximate.", "A shell's centre is the mean energy of the middle 80% of its filled states, over all its element's atoms, and its marks are the means around their 10% and 90% points. Its count includes its share of the bonds, so a formally empty shell has one too.", "Energies are from the Fermi level, and states are counted down to −17 eV. A shell may have gaps between its marks, so its centre is a mean and needn't be a level. Weight in a distant band can pull a mark far out, and the centre too.", "Densities of states are of both spins, and are converged to about 5%, except beside narrow peaks and in dips. Those at the Fermi level are averaged over about 0.1 eV, so beside a steep edge they take in its tail.", "The rest of the states lies in shells that aren't named, such as most elements' outer s, or in no orbital, as between the atoms. Most metals' empty p shells aren't projected on, so their neighbours' counts and shares take in part of that weight.", "The d shell of Y is wide enough to take in part of the neighbours' states, so its weight in the filled states and at the Fermi level can be too high."], "values": {"filled_shells": {"Y 4d": {"electrons_per_atom": 2.3, "centre_eV": -2.4, "lower_mark_eV": -7.2, "upper_mark_eV": -0.5}, "Al 3p": {"electrons_per_atom": 2.0, "centre_eV": -3.65, "lower_mark_eV": -8.8, "upper_mark_eV": -1.0}, "Ge 4s": {"electrons_per_atom": 1.3, "centre_eV": -9.07, "lower_mark_eV": -11.1, "upper_mark_eV": -4.1}, "Ge 4p": {"electrons_per_atom": 2.9, "centre_eV": -3.39, "lower_mark_eV": -7.0, "upper_mark_eV": -1.1}}, "states_at_the_fermi_level_per_eV_per_atom": 0.3, "mean_states_per_eV_per_atom_in_ranges_from_the_fermi_level": {"−1.5 to 0 eV": 0.43, "−0.3 to 0 eV": 0.3, "0 to 0.3 eV": 0.26, "0 to 1.5 eV": 0.37}, "shares_at_the_fermi_level_percent": {"Y 4d": 45, "Al 3p": 26, "Ge 4p": 15, "Ge 4s": 2, "the rest": 11}, "states_at_the_fermi_level_per_eV_per_atom_of_its_element": {"Y 4d": 0.47, "Al 3p": 0.18, "Ge 4s": 0.023, "Ge 4p": 0.16}}, "structure": {"cell": {"a": 10.268, "b": 4.056, "c": 6.75, "beta": 100.3}, "sites": [["Y", "4i", 0.3829, 0, 0.6834], ["Al", "2a", 0, 0, 0], ["Al", "4i", 0.3042, 0, 0.124], ["Ge", "4i", 0.0989, 0, 0.6421]], "relaxed_in": "r²SCAN", "starting_structure": "a calculated one from the Alexandria database"}, "ground_state": {"method": "r²SCAN", "program": "our DFT code", "energy_above_hull_meV_per_atom": 37, "magnetic_order": "none"}, "notes_on_the_results": {"notes": ["Within 1.5 eV of the Fermi level the density of states, per eV and atom and averaged over about 0.1 eV, is highest (0.66) at +1.35 eV. Within 1.5 eV of the Fermi level it is lowest (0.21) at +0.35 eV."]}, "run_times": {"this_property": ["Our DFT code, r²SCAN single point with density of states (7 atoms, 600 k-points, 3,240-point k-mesh for the density of states): 26 s on 16 vCPUs (AMD EPYC)."]}}